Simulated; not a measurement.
{"formula": "ScPd2Si3", "space_group": "C2/m", "property": "relaxed structure and formation energy", "method": {"name": "r²SCAN", "program": "dft", "known_error": "On alloys and other crystals with few anions or none in our tests, it missed measured formation enthalpies by 0.05 eV per atom and volumes by 1.5% on average. Its competing phases and elements may have used any of our builds. Put on one zero, their energies agreed within 0.13 meV per atom in nine of ten, but about one magnetic run in fifty ended in another state."}, "notes": ["A learned potential took the relaxation's first steps, and DFT finished it. No distortion of lower symmetry was looked for, except any that an order of spins or orbitals brings, so the crystal may be unstable against one.", "The hull is built from a list of measured and predicted phases of these elements, in the same method. Most of those were relaxed by a learned potential and then loosely by DFT, which in a few left the potential's cell as it was.", "In our tests the cohesive energies of 22 transition metals missed by 0.4 eV per atom on average, and a compound carries its elements' errors in proportion.", "The states at the Fermi level are averaged over about 0.1 eV.", "A label such as Pd1 counts that element's sites, in the structure's order.", "The formation energy is relative to hcp Sc (ferromagnetic in r²SCAN, unlike the real metal; the moments lower that metal by about 40 meV per Sc atom), fcc Pd (ferromagnetic in r²SCAN, unlike the real metal; the moments lower that metal by about 10 meV per Pd atom) and diamond Si."], "structure": {"cell": {"a": 5.621, "b": 5.647, "c": 12.664, "beta": 102.92}, "sites": [["Sc", "4i", 0.1519, 0, 0.7949], ["Pd", "4g", 0, 0.2507, 0], ["Pd", "4i", 0.4175, 0, 0.3036], ["Si", "4i", 0.307, 0, 0.1145], ["Si", "8j", 0.1759, 0.2171, 0.4067]], "relaxed_in": "r²SCAN", "before_relaxation": {"source": "a calculated one from the Alexandria database", "space_group": "C2/m", "cell": {"a": 5.633, "b": 5.663, "c": 12.773, "beta": 102.67}, "sites": [["Sc", "4i", 0.1522, 0, 0.796], ["Pd", "4g", 0, 0.2507, 0], ["Pd", "4i", 0.4153, 0, 0.3035], ["Si", "4i", 0.3066, 0, 0.1154], ["Si", "8j", 0.1731, 0.2176, 0.4077]]}}, "values": {"formation_energy_eV_per_atom": -0.633, "energy_above_hull_meV_per_atom": 71, "cohesive_energy_eV_per_atom": 5.0, "band_gap_eV": 0.0, "states_at_fermi_level_per_eV_per_atom": 0.44, "unenhanced_sommerfeld_coefficient_mJ_per_K2_per_mol_of_atoms": 1.03, "density_g_per_cm3": 5.8, "volume_Å3_per_atom": 16.33, "magnetic_order": "none", "dimensions_of_bonding": 3, "is_polar": false, "nearest_neighbours_Å": {"Pd–Si": 2.33, "Sc–Pd": 2.96}, "neighbours": {"Sc": "8 Pd at 2.96 to 3.24 Å and 8 Si at 3.00 to 3.33 Å", "Pd1": "4 Si at 2.44 Å, 4 Pd (2 at 2.81, 1 at 2.82 and 1 at 2.83 Å) and 4 Sc (2 at 3.21 and 2 at 3.24 Å) [distorted cuboctahedron]", "Pd2": "5 Si (1 at 2.33, 2 at 2.35 and 2 at 2.42 Å) and 4 Sc (1 at 2.96, 2 at 3.08 and 1 at 3.16 Å)", "Si1": "5 Pd (1 at 2.33 and 4 at 2.44 Å) and 4 Sc (1 at 3.00, 2 at 3.04 and 1 at 3.05 Å)", "Si2": "2 Pd at 2.35 and 2.42 Å, 2 Si at 2.35 and 2.45 Å and 2 Sc at 3.05 and 3.33 Å [3 more Si at 2.84 to 3.20 Å]"}, "shortest_distances_of_other_pairs_Å": {"Sc–Sc": 3.98}, "lowest_mixture_of_other_formulas": [{"formula": "ScPd2Si2", "space_group": "I4/mmm", "share_of_atoms": 0.833, "formation_energy_eV_per_atom": -0.845, "structure_is_by_analogy": true}, {"formula": "Si", "share_of_atoms": 0.167}], "energy_above_that_mixture_meV_per_atom": 71}, "notes_on_the_results": {"notes": ["Another structure of this formula, one built by analogy in space group I4/mmm, lies 10 meV per atom above the crystal.", "No lower state came from starting with parallel or opposed spins."]}, "run_times": {"relaxation_and_ground_state": ["The learned potential PET-MAD, first guess at the structure, which DFT may not use (12 atoms): 15 s on 4 vCPUs (Intel Xeon).", "r²SCAN single point, 3 runs (12 atoms): from 13 s (196 k-points, light settings) to 16 s (48 k-points, spin-polarised) on 4 vCPUs (AMD EPYC), summing to 44 s.", "r²SCAN single point, 10 runs: from 6 s (12 atoms, 256 k-points, light settings) to 22 s (24 atoms, 96 k-points, spin-polarised, light settings) on 16 vCPUs (AMD EPYC), summing to 2.3 min.", "r²SCAN relaxation, 2 runs (12 atoms, 6 steps): 11 s (192 k-points) and 30 s (540 k-points) on 16 vCPUs (AMD EPYC).", "r²SCAN single point with band energies (12 atoms, 300 k-points, bands at 320 k-points): 14 s on 16 vCPUs (AMD EPYC).", "Together these used 56 vCPU-minutes."]}}